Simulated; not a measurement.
{"step": "CO2* → CO* + O*", "covered_by": "O*, 10 in the cell, or 9.9 a nm²", "face": "Rh(111)", "about": "Part of a network of reactions for the thermal atomic layer deposition of Rh on itself. The slab was cut from the crystal at rev-vdW-DF2's lattice (a = 3.811 Å), and is 6.6 Å thick, with its lowest 50% of atoms held. In rev-vdW-DF2's tests of this slab with Cl, CO and an adatom, a finer k-mesh than the energies' moved an energy of adsorption by up to 0.01 eV (0.6%), a wider cell (where the site was the same) by 0.04 eV (2.1%), and more held layers by 0.06 eV (3.0%), where the percentages are of those energies' mean size. The clean slab has no moment in rev-vdW-DF2, but r²SCAN+rVV10 has a magnetic state that is 3 meV an atom lower, which isn't used.", "method": "Plane-wave PAW DFT in our DFT code. rev-vdW-DF2 made the structures and vibrations, from starts that learned potentials proposed, and r²SCAN+rVV10, optB88-vdW and RPBE are single points on those structures. optB88-vdW is close kin to rev-vdW-DF2, so their agreement shows little. RPBE has no dispersion, so it binds large fragments too weakly, to the slab and to each other. A star marks what is adsorbed. Energies are electronic, with no zero-point energy unless they say so. PET-MAD ran with D3 dispersion. The slab is Rh64, with its lowest 32 atoms held, in a cell of 1.01 nm² by 22.5 Å, with a dipole correction. Its k-mesh is 2×2 shifted for structures and 3×3 shifted for energies, which are extrapolated from a Gaussian smearing of 0.2 eV. Each energy had a search for lower electronic states. rev-vdW-DF2's also tested for a magnet, and the other methods have spin only where it found one. In a bond or a structure the slab's atoms are marked (s) and the layer's (l), and z is from the slab's highest atom under the layer alone. Atoms count as bonded within 1.22 times the sum of their covalent radii plus 0.1 Å, and hollows of different stacking aren't told apart. Wavenumbers are with the slab held still, so by the reduced mass the stretch of a bond to one of its atoms is too low, by up to about half where that atom is much the lighter. The layer is held still too, so the stretch of a heavy atom's bond to one of its light atoms can be several times too low. The layer's copies are spectators, and whatever the equation names is added to them. Every structure has that same count, which stay whole on the slab but are arranged anew, and its energy is taken against the layer alone, as its own search arranged it, which needn't be the lowest way. What is added can squeeze the spectators into the rest of a small cell, which can cost more than on a wide face at this coverage. Only a metal atom that is added, bare or in a complex, may bond to spectators, and not if one of its ligands is their like. Any other bond to one counts as another species, and so as another step. Whether such a layer would form, or last at a process's temperature, isn't tested here. Each reactant and product is at its lowest found, in a cell of its own with the whole layer.", "the_layer_alone_in_rev-vdW-DF2": {"copies_by_their_bonds": {"O to 3 Rh": 10}}, "search": "The learned potential PET-MAD began 18 scans and 40 guesses with the bonds half made, tried tops in 64 further arrangements of the spectators, and refined the lowest. DFT tried 3 of its lowest paths, and a lower one may exist. Moves between sites, of the spectators too, are taken to be faster than the step.", "known_errors": ["Against 15 barriers of small molecules on Ru, Rh, Ir and NiAl, derived from measurements (three are those of functionals that match molecular beams, one of them RPBE), the mean absolute error was 0.41 eV (46% of the mean size) in rev-vdW-DF2, 0.50 (55%) in r²SCAN+rVV10, 0.35 (39%) in optB88-vdW and 0.16 (18%) in RPBE. On average rev-vdW-DF2 put the 7 from the gas 0.56 eV (77%) too low, the 5 splittings on the surface 0.29 eV (31%) too low and the 3 recombinations 0.28 eV (22%) too high. In rev-vdW-DF2, 29 differences between them of over 0.2 eV (0.87 on average) were 58% off, and 86% had the right sign. So rev-vdW-DF2 missed our pass mark (0.2 eV and 25%, with differences under 50% off and 85% right in sign). RPBE met it. Trends between faces are barely tested. No measured case had a halogen, a precursor or a large ligand, or was on Mo or a silicide.", "That check is of clean faces. Among spectators only two values were checked, water's binding among O on Ru and CO's barrier to burning among O on Rh (with 0.44 of a layer, against the measured 0.5), and the mean absolute error was 0.18 eV (20% of the mean size) in rev-vdW-DF2, 0.33 (37%) in r²SCAN+rVV10, 0.18 (21%) in optB88-vdW and 0.27 (30%) in RPBE. These are too few for a pass.", "A lower arrangement may exist. A fragment that is no step's reactant has seldom had such a start.", "Of 161 random states and tops on covered faces, a search twice as long from another seed found one lower by over 0.1 eV for 29 (18%), by 1.12 eV at most, and only a higher one for 25. It found one for 1 of the 2 that had none.", "In 14 random cases with no spin in the narrower cells, VASP's r²SCAN+rVV10 gave the saddles' heights over their two ends within 0.008 eV of this program's on average (1.0% of their mean size), and 0.04 eV at worst."], "outcome": "The top is a saddle that was converged on DFT's forces, with a negative curvature along its mode. DFT relaxations from its two sides gave the structures before and after it. Those could stop at 0.05 eV/Å, so either may be a shelf and no true minimum.", "top_above_the_reactants_eV": {"covered": {"rev-vdW-DF2": 2.29, "r²SCAN+rVV10": 2.29, "optB88-vdW": 2.39, "RPBE": 2.88, "range": "0.59 eV, 24% of their mean size (0.10 eV without RPBE)"}, "clean": {"rev-vdW-DF2": 0.49, "r²SCAN+rVV10": 0.42, "optB88-vdW": 0.53, "RPBE": 0.98}}, "top_above_the_free_molecule_eV": {"covered": {"rev-vdW-DF2": 2.08, "r²SCAN+rVV10": 1.98, "optB88-vdW": 2.09, "RPBE": 3.0, "range": "1.02 eV, 45% of their mean size (0.11 eV without RPBE)", "signs": "agree"}, "clean": {"rev-vdW-DF2": 0.31, "r²SCAN+rVV10": 0.15, "optB88-vdW": 0.3, "RPBE": 1.08}}, "top_above_the_products_eV": {"covered": {"rev-vdW-DF2": 1.13, "r²SCAN+rVV10": 1.36, "optB88-vdW": 1.11, "RPBE": 1.05, "range": "0.31 eV, 27% of their mean size (0.25 eV without RPBE)"}, "clean": {"rev-vdW-DF2": 1.43, "r²SCAN+rVV10": 1.54, "optB88-vdW": 1.39, "RPBE": 1.36}}, "reaction_energy_eV": {"covered": {"rev-vdW-DF2": 1.16, "r²SCAN+rVV10": 0.92, "optB88-vdW": 1.28, "RPBE": 1.83, "range": "0.91 eV, 70% of their mean size (0.36 eV without RPBE)", "signs": "agree"}, "clean": {"rev-vdW-DF2": -0.95, "r²SCAN+rVV10": -1.12, "optB88-vdW": -0.86, "RPBE": -0.38}}, "rise_of_the_top_from_the_clean_face_eV": {"rev-vdW-DF2": 1.77, "r²SCAN+rVV10": 1.84, "optB88-vdW": 1.79, "RPBE": 1.92, "range": "0.15 eV, 8% of their mean size (0.07 eV without RPBE)", "signs": "agree"}, "rates": {"about": "By transition-state theory, at kT/h over the highest in free energy of the top and the two sides, with no tunnelling, diffusion or count of equivalent paths. Where two fragments meet, a constant is per site, and is to be multiplied by both coverages. The adsorbate's atoms vibrate harmonically on a rigid slab, with imaginary modes and those under 50 cm⁻¹ raised to that, which understates the entropy of what is loosely bound. They leave out the layer's own vibrations and the entropy of its arrangements.", "°C": [200, 300, 400], "forward": {"rev-vdW-DF2_zero_point_change_to_the_top_eV": -0.06, "rev-vdW-DF2_prefactor_over_the_top_at_300_°C_per_s": "4.9e+10", "log10_rate_constant_per_s": {"rev-vdW-DF2": [-13.1, -9.0, -6.0], "r²SCAN+rVV10": [-13.0, -8.9, -6.0], "optB88-vdW": [-14.1, -9.8, -6.7], "RPBE": [-19.4, -14.1, -10.5], "range": [6.4, 5.2, 4.5], "range_without_RPBE": [1.1, 0.9, 0.7]}}, "backward": {"rev-vdW-DF2_zero_point_change_to_the_top_eV": -0.03, "rev-vdW-DF2_prefactor_over_the_top_at_300_°C_per_s": "5.3e+12", "log10_rate_constant_per_s": {"rev-vdW-DF2": [1.0, 3.0, 4.5], "r²SCAN+rVV10": [-1.5, 1.0, 2.8], "optB88-vdW": [1.2, 3.2, 4.7], "RPBE": [1.8, 3.7, 5.1], "range": [3.3, 2.7, 2.3], "range_without_RPBE": [2.7, 2.2, 1.9]}}, "from_the_gas": {"about": "Of an ideal gas that is trapped at every collision, and then either leaves or takes this step, on 15 sites a nm². It assumes a free way to where the path begins, which may be a ready hole in the layer, so the real chance may be orders of magnitude lower.", "collisions_per_site_and_s_at_10_Pa": [12000.0, 11000.0, 10000.0], "log10_chance_per_collision_if_the_way_in_is_free": {"rev-vdW-DF2": [-25.1, -21.2, -18.4], "r²SCAN+rVV10": [-24.1, -20.4, -17.7], "optB88-vdW": [-25.2, -21.3, -18.5], "RPBE": [-34.9, -29.3, -25.3], "range": [10.8, 8.9, 7.6], "range_without_RPBE": [1.1, 0.9, 0.8]}}}, "in_rev-vdW-DF2": {"apart": {"CO2*": "it lies clear of the slab", "CO*": "C to 1 Rh", "O*": "O to 3 Rh"}, "along_the_path": {"before": {"eV_against_the_top_on_the_structures_mesh": -1.53, "parting_O1–C2_Å": 1.16, "bonded": "no bond to the slab"}, "top": {"eV_against_the_top_on_the_structures_mesh": 0.0, "parting_O1–C2_Å": 1.92, "bonded": "O to 2 Rh; C to 1 Rh"}, "after": {"eV_against_the_top_on_the_structures_mesh": -0.97, "parting_O1–C2_Å": 3.02, "bonded": "O to 3 Rh; C to 1 Rh"}}, "at_the_top": {"bonds_to_the_slab_Å": {"O1–Rh(s)": [2.0, 2.0], "C2–Rh(s)": [1.94]}, "own_bonds_Å": {"C2–O3": 1.16}, "bader_charge_e": -0.6, "bader_charges_e": {"O1": -0.66, "C2": 1.11, "O3": -1.06}, "work_function_eV": {"the_layer_alone": 6.58, "with_it": 6.81}, "wavenumbers_cm-1": "344i 63 136 297 362 414 429 572 1966", "to_the_nearest_spectators_Å": ["O1–O(l) 2.79", "O1–O(l) 2.79", "C2–O(l) 3.31"], "structure_Å": "O1 0.00 0.00 1.46; C2 1.64 -0.95 1.73; O3 1.88 -1.09 2.85; Rh(s) -0.66 -1.10 -0.08; Rh(s) 0.62 1.12 -0.08; Rh(s) 1.96 -1.13 -0.17; O(l) 0.57 2.71 1.10; O(l) -2.06 -1.85 1.10; O(l) 4.62 0.36 1.12"}}, "notes": ["In RPBE the reactant lies above the free molecule at this structure, so barriers and rates from that state mean little there."], "run_times": ["a search for a fragment's layers with the learned potential PET-MAD (84 atoms): 712 s on 16 vCPUs (AMD EPYC).", "anneals by molecular dynamics, and relaxations with a learned potential, and not DFT (74 atoms): 93 s on one shared H100.", "relaxations with a learned potential, and not DFT (74 atoms): 2 s on one shared H100.", "rev-vdW-DF2 relaxation of a slab in our DFT code, 5 runs (74 atoms): 32 to 139 s each on 16 vCPUs (AMD EPYC, Intel Xeon).", "rev-vdW-DF2 single point on a slab in our DFT code, with a search for lower electronic states, 3 runs (74 to 77 atoms): 22 to 258 s each on 16 vCPUs (AMD EPYC).", "a search for a fragment's poses with the learned potential PET-MAD (67 atoms): 192 s on 16 vCPUs (AMD EPYC).", "a search for a step's saddles with the learned potential PET-MAD, 2 runs (67 to 77 atoms): 517 to 728 s each on 16 vCPUs (AMD EPYC).", "a search for a fragment's poses among spectators with the learned potential PET-MAD (77 atoms): 180 s on 16 vCPUs (AMD EPYC).", "rev-vdW-DF2 search for a saddle and its ends in our DFT code, with the learned potential PET-MAD choosing the steps (77 atoms): 666 s on 16 vCPUs (AMD EPYC).", "r²SCAN+rVV10 single point on a slab in our DFT code, with a search for lower electronic states, 2 runs (74 to 77 atoms): 106 to 134 s each on 16 vCPUs (AMD EPYC).", "optB88-vdW single point on a slab in our DFT code, with a search for lower electronic states, 2 runs (74 to 77 atoms): 52 to 64 s each on 16 vCPUs (AMD EPYC).", "RPBE single point on a slab in our DFT code, with a search for lower electronic states, 2 runs (74 to 77 atoms): 33 to 44 s each on 16 vCPUs (AMD EPYC).", "rev-vdW-DF2 force constants of an adsorbate by finite differences in our DFT code (77 atoms): 307 s on 16 vCPUs (AMD EPYC)."]}